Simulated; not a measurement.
{"material": "amorphous Zr₅₇Nb₄₃ oxide", "family": "optical oxide films and glasses", "design": {"base": "Zr", "second": "Nb", "second_percent": 43, "third": null, "third_percent": 0, "fourth": null, "fourth_percent": 0}, "nominal_atomic_percent": {"Nb": 13.37, "O": 68.9, "Zr": 17.73}, "method": "One cell of this glass, which learned potentials quenched from the melt and DFT then relaxed. One cell's values scatter about the glass's. Springs kept the hot anions from pairing. So fast a quench leaves more disorder than a real glass has, and the composition may really crystallise or unmix. VASP then calculated the cells in r²SCAN+rVV10 at one k-point, without spin. A cell counts as relaxed if no force is over 0.15 eV/Å. A learned potential proposes how the ions follow a strain or a field, and directions in which it slides are pinned. That can leave one cell's modulus a fifth too high. The moduli are Voigt's averages, an upper bound. Neighbours are counted within 1.32 times the cation's usual distance to its three nearest anions, and their means are over the cations. The mean bond length averages each kind of bond's median. The formation energy is from the elements' crystals and molecules, whose runs had their own cutoff and k-meshes, with no correction. The electrons' responses are plain r²SCAN's. The spectrum is of independent electrons on a finer mesh, with the empty bands raised by HSE06's shift. Tauc's line is fitted where α is 30,000 to 200,000 per cm, and no gap is given where it ends well below the cells' lowest transitions. The index is at 633 nm, from ε∞ in a finite field, with that spectrum's dispersion.", "check_against_measurements": {"summary": "Against measurements on dense films and bulk glasses of oxides and oxynitrides, this method's mean error, and its root-mean-square error in a change, were: density 1% low and 5% (45 cases); Young's modulus 18% low and 21% (29 cases); index 1% high and 3% (34 cases); dielectric constant κ 3% low and 37% (76 cases); Tauc gap 13% low and 23% (31 cases, and 1 with no value). Over amorphous materials of all sorts, they were 1% high and 2% for 50 bond lengths, and 1% high and 13% for 53 coordination numbers. No formation energy or thermal conductivity was compared.", "properties": {"density": {"bar": "met", "least_change_taken_as_resolved": "12%"}, "Young's modulus": {"bar": "missed, with an error in a change of 21% (23% among films), against a bar of 11% and 64% for predicting no change", "least_change_taken_as_resolved": "26%"}, "refractive index": {"bar": "missed, with an error in a change of 4.1% among films, against a bar of 3.5% and 19% for predicting no change", "least_change_taken_as_resolved": "7%"}, "dielectric constant κ": {"bar": "missed, with an error in a change of 37% (45% among films), against a bar of 15% and 90% for predicting no change", "least_change_taken_as_resolved": "57%"}, "Tauc gap": {"bar": "missed, with an error in a change of 23%, against a bar of 9% and 39% for predicting no change", "least_change_taken_as_resolved": "26%"}, "mean bond length": {"bar": "missed, with an error in a change of 2.7% among films, against a bar of 2% and 22% for predicting no change", "least_change_taken_as_resolved": "4%"}, "mean coordination number": {"bar": "missed, with an error in a change of 13% (15% among films), against a bar of 10% and 69% for predicting no change", "least_change_taken_as_resolved": "17%"}}}, "known_limit": "In the comparison with measurements, five of nine films with much La or Zr had a calculated κ of 1.6 to 1.8 times the measured one, though two of LaLuO₃ had a third too little. So a rise in κ that comes from adding either may not be real.", "atoms_in_the_cell": {"Nb": 14, "O": 71, "Zr": 18}, "density_g_per_cm3": 5.445, "youngs_modulus_gpa": 118.467, "mean_coordination": 6.625, "mean_bond_length_angstrom": 2.096, "formation_energy_ev_per_atom": -3.296, "bulk_modulus_gpa": 105.364, "shear_modulus_gpa": 45.127, "failures": [], "structure_from_the_learned_potential": {"cubic_cell_side_angstrom": 10.839, "positions_angstrom": {"Nb": [[9.169, 1.866, 3.501], [7.652, 4.696, 4.324], [0.022, 9.718, 6.8], [9.777, 8.861, 3.43], [4.791, 5.916, 8.253], [4.65, 0.131, 7.973], [6.956, 8.192, 8.763], [4.542, 6.822, 3.266], [7.538, 2.639, 1.031], [5.536, 3.043, 6.959], [3.933, 0.395, 2.018], [2.314, 8.097, 8.322], [0.688, 3.971, 4.904], [1.75, 5.188, 10.129]], "O": [[0.809, 1.553, 9.981], [6.276, 6.215, 4.028], [4.568, 10.582, 6.056], [0.608, 4.501, 3.008], [7.556, 1.235, 10.385], [3.018, 9.547, 1.413], [4.766, 7.86, 5.069], [3.554, 6.946, 1.449], [7.589, 3.156, 2.869], [8.692, 9.141, 1.754], [9.883, 8.818, 5.414], [5.724, 2.997, 0.843], [8.248, 4.114, 0.108], [6.047, 10.209, 9.039], [9.85, 4.851, 8.137], [8.571, 9.606, 9.623], [3.055, 6.488, 7.7], [4.482, 4.577, 6.943], [7.413, 9.001, 7.136], [1.313, 10.635, 5.719], [2.794, 7.508, 3.784], [10.004, 8.107, 7.821], [6.125, 3.717, 4.821], [8.025, 0.915, 1.994], [3.134, 0.26, 8.926], [5.211, 1.384, 3.163], [3.224, 10.475, 3.775], [6.679, 9.712, 4.547], [6.022, 6.074, 1.111], [8.004, 1.403, 4.834], [0.393, 2.905, 6.536], [9.89, 2.813, 1.756], [3.745, 9.048, 7.507], [4.515, 2.111, 5.63], [6.087, 6.9, 7.279], [0.368, 5.676, 5.642], [1.673, 4.134, 8.64], [0.923, 9.236, 3.373], [9.271, 3.773, 4.654], [5.557, 8.19, 2.433], [9.78, 0.278, 7.43], [0.168, 4.063, 10.71], [0.533, 8.943, 0.424], [9.912, 0.024, 3.537], [2.983, 8.719, 10.012], [4.327, 4.839, 2.815], [1.546, 8.285, 6.498], [10.555, 7.248, 2.752], [0.211, 2.117, 4.079], [5.435, 10.412, 1.048], [0.889, 9.597, 8.706], [0.933, 0.537, 1.57], [8.886, 2.497, 8.691], [5.191, 7.613, 9.384], [2.526, 3.865, 4.91], [4.837, 2.097, 8.399], [5.883, 4.788, 9.417], [1.025, 6.205, 0.897], [3.631, 5.692, 9.978], [8.129, 6.712, 8.907], [8.163, 7.846, 3.772], [8.198, 6.098, 5.728], [6.627, 1.062, 7.013], [3.158, 1.166, 0.526], [2.684, 1.992, 2.855], [9.198, 6.786, 0.473], [8.414, 5.48, 2.657], [2.655, 3.922, 0.611], [6.815, 8.379, 0.119], [7.198, 3.856, 7.248], [0.915, 6.847, 9.269]], "Zr": [[3.151, 9.112, 5.387], [6.13, 0.643, 4.906], [7.579, 7.204, 1.829], [1.793, 10.532, 10.516], [1.146, 2.481, 1.004], [0.062, 2.898, 8.441], [7.48, 10.307, 0.602], [7.997, 4.5, 8.961], [6.81, 7.903, 5.389], [1.631, 7.84, 1.996], [10.179, 5.142, 1.584], [10.121, 8.044, 9.984], [8.041, 0.622, 8.402], [9.837, 6.38, 6.839], [4.681, 4.719, 0.642], [1.232, 0.413, 3.644], [4.091, 3.126, 3.907], [4.684, 8.382, 0.463]]}}, "structure_relaxed_by_dft": {"cubic_cell_side_angstrom": 10.755, "positions_angstrom": {"Nb": [[9.047, 1.838, 3.497], [7.602, 4.603, 4.537], [10.651, 9.748, 6.754], [9.716, 8.789, 3.328], [4.555, 6.102, 8.058], [4.611, 0.502, 7.966], [6.894, 8.237, 8.66], [4.56, 6.725, 3.388], [7.538, 2.726, 1.04], [5.541, 3.39, 6.918], [3.935, 0.33, 2.049], [2.081, 7.982, 8.329], [0.68, 3.932, 4.787], [1.806, 5.086, 9.832]], "O": [[0.726, 1.48, 9.954], [6.279, 6.056, 4.193], [4.526, 10.324, 6.287], [0.742, 4.289, 2.772], [7.558, 1.306, 10.354], [3.048, 9.367, 1.449], [4.829, 7.856, 4.983], [3.582, 6.764, 1.536], [7.458, 3.151, 2.951], [8.711, 9.048, 1.648], [9.646, 8.994, 5.332], [5.689, 3.008, 0.875], [8.099, 4.162, 10.717], [5.961, 10.308, 8.996], [9.865, 4.799, 7.946], [8.492, 9.648, 9.569], [2.567, 6.066, 8.071], [4.46, 4.917, 6.537], [7.359, 9.241, 7.115], [1.338, 10.525, 5.738], [2.771, 7.349, 3.858], [9.758, 8.252, 7.708], [6.02, 3.45, 4.864], [7.914, 0.94, 2.035], [3.062, 0.046, 8.758], [5.168, 1.313, 3.262], [3.242, 10.311, 3.82], [6.615, 9.712, 4.507], [5.989, 5.986, 0.954], [8.012, 1.312, 4.896], [0.397, 2.884, 6.395], [9.669, 2.827, 1.668], [3.662, 8.018, 7.269], [4.37, 2.079, 5.868], [6.133, 7.047, 7.202], [0.426, 5.682, 5.379], [1.718, 3.721, 8.633], [0.952, 9.087, 3.431], [9.272, 3.727, 4.578], [5.604, 7.999, 2.444], [9.838, 0.539, 7.532], [0.147, 4.065, 10.565], [0.54, 8.852, 0.479], [9.857, 0.006, 3.418], [2.915, 8.452, 9.951], [4.32, 4.75, 2.964], [1.285, 8.165, 6.481], [10.524, 7.116, 2.689], [0.222, 2.083, 3.932], [5.431, 10.253, 1.118], [0.791, 9.506, 8.719], [0.98, 0.526, 1.579], [8.666, 2.611, 8.541], [5.171, 7.552, 9.318], [2.503, 3.843, 4.922], [4.734, 2.372, 8.392], [5.887, 4.711, 8.629], [1.137, 6.155, 0.724], [3.811, 5.48, 9.895], [8.133, 6.789, 8.866], [8.104, 7.801, 3.676], [8.388, 6.208, 5.719], [6.55, 1.319, 7.041], [3.242, 1.065, 0.501], [2.694, 1.91, 2.861], [9.138, 6.709, 0.455], [8.394, 5.411, 2.695], [2.594, 3.845, 0.551], [6.794, 8.339, 0.076], [7.352, 4.072, 6.702], [0.588, 6.774, 9.048]], "Zr": [[3.044, 8.883, 5.351], [6.057, 0.685, 5.044], [7.542, 7.044, 1.774], [1.738, 10.474, 10.485], [1.057, 2.548, 1.108], [10.733, 2.696, 8.299], [7.424, 10.275, 0.634], [7.989, 4.614, 8.713], [6.907, 7.951, 5.391], [1.66, 7.703, 1.95], [10.13, 5.154, 1.523], [9.937, 8.089, 9.924], [7.936, 0.685, 8.366], [10.055, 6.441, 6.807], [4.523, 4.633, 0.86], [1.249, 0.365, 3.648], [4.046, 3.003, 4.039], [4.69, 8.206, 0.497]]}}, "run_times": ["melt and quench on the learned potential PET-MAD-S 1.6 (with VASP's single points, to correct its pressure), 5 runs (103 atoms): 8,200 to 8,566 s each on 4 vCPUs (AMD EPYC).", "r²SCAN+rVV10 relaxation in VASP, 6 runs (96 to 103 atoms): 371 to 1,684 s each on 16 vCPUs (AMD EPYC, Intel Xeon).", "r²SCAN response to a field in VASP, 4 runs (96 to 103 atoms): 1,379 to 4,146 s each on 16 vCPUs (AMD EPYC, Intel Xeon).", "r²SCAN response to a field in VASP (again, by damped steps, as the Born charges had missed their sum rule) (103 atoms): 5,649 s on 16 vCPUs (AMD EPYC).", "r²SCAN+rVV10 force constants in VASP, 4 runs (96 to 103 atoms): 750 to 791 s each on 16 vCPUs (AMD EPYC).", "r²SCAN+rVV10 elastic constants in VASP, 6 runs (96 to 103 atoms): 924 to 1,528 s each on 16 vCPUs (AMD EPYC, Intel Xeon).", "HSE06 levels in VASP, 4 runs (96 to 103 atoms): 187 to 615 s each on 16 vCPUs (AMD EPYC).", "r²SCAN optical spectrum in VASP, 4 runs (96 to 103 atoms): 682 to 1,029 s each on 16 vCPUs (AMD EPYC, Intel Xeon).", "melt and quench on the learned potential PET-MAD-S 1.6 (96 atoms): 7,180 s on 4 vCPUs (AMD EPYC)."]}